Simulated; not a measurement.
{"formula": "LiP", "space_group": "P2_1/c", "property": "band gap", "method": {"name": "HSE06, without phonons or spin–orbit coupling, but for the values that name the coupling", "program": "dft", "known_error": "In our tests on 150 semiconductors to which it gave 1 to 4 eV, HSE06 missed the measured gap by 0.3 eV on average, and was up to about 1 eV too narrow in ionic ones."}, "notes": ["HSE06's band edges were sought on its k-mesh, at points where the ground state's bands lie at or near their edges, and where its own levels pointed to a narrower gap. So a place that symmetry doesn't fix is usually taken from those bands, and is only rough.", "Coordinates of k are in the reciprocal axes of the conventional cell."], "structure": {"cell": {"a": 5.602, "b": 4.948, "c": 10.236, "beta": 117.98}, "sites": [["Li", "4e", 0.2159, 0.1132, 0.329], ["Li", "4e", 0.2266, 0.6587, 0.5308], ["P", "4e", 0.3059, 0.157, 0.6127], ["P", "4e", 0.3167, 0.6057, 0.2923]], "relaxed_in": "r²SCAN", "starting_structure": "a measured one from the Crystallography Open Database"}, "values": {"band_gap_eV": 1.49, "gap_type": "indirect", "valence_top_at": "near k = (0.45, 0.38, 0.03)", "conduction_bottom_at": "Γ", "least_direct_gap_eV": 1.79, "least_direct_gap_at": "Γ", "band_gap_with_spin_orbit_eV": 1.49}, "ground_state": {"method": "r²SCAN", "program": "dft", "energy_above_hull_meV_per_atom": 0, "band_gap_eV": 1.1, "magnetic_order": "none"}, "notes_on_the_results": {"notes": ["Spin–orbit coupling doesn't change the gap in r²SCAN on this structure, and so is taken not to change HSE06's."]}, "run_times": {"this_property": ["HSE06 single point with band energies (16 atoms, 64 k-points, bands at 3 k-points): 30 s on 16 vCPUs (AMD EPYC).", "r²SCAN+SOC single point with band energies (16 atoms, 36 k-points, with a search for the band edges over many further k-points): 9 s on 16 vCPUs (AMD EPYC).", "Together these used 10 vCPU-minutes.", "Of these, the runs added for a study of the band edges with spin–orbit coupling (methods run: r²SCAN+SOC) used 2.4 vCPU-minutes.", "A calculation may also rest on runs that weren't added for it."]}}